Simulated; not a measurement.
{"formula": "Fe2(PO4)Cl", "space_group": "C2/c", "property": "band gap and magnetic moments under pressure", "method": {"name": "r²SCAN+U (U = 2.5 eV on Fe), from cells of slightly less and more volume with the shape and atoms relaxed, at 0 K", "program": "dft", "known_error": "In our tests of r²SCAN on nine mostly stiff crystals without moments, the gap's dE/d ln V was on average 1.0 eV from the measured one and its dE/dP 7 meV per GPa, though a soft crystal's error per GPa can be many times that, and those tests say nothing of a magnet's slopes."}, "notes": ["The remaining notes are on the crystal's structure and ground state.", "In our tests on oxides, the gap in r²SCAN with a U missed measured ones by 0.5 eV on average, and was about as often too wide as too narrow.", "r²SCAN+U can choose the wrong magnetic order, or give one to a crystal that really has none."], "caution": "The crystal's structure or ground state is in some doubt; see the notes after the results.", "structure": {"cell": {"a": 13.681, "b": 9.248, "c": 9.347, "beta": 132.18}, "sites": [["Fe", "4a", 0, 0, 0], ["Fe", "4e", 0, 0.2845, 0.25], ["Fe", "8f", 0.1884, 0.2569, 0.1777], ["P", "8f", 0.2299, 0.0119, 0.4798], ["O", "8f", 0.1287, 0.1016, 0.289], ["O", "8f", 0.1487, 0.064, 0.0181], ["O", "8f", 0.1705, 0.3846, 0.351], ["O", "8f", 0.1976, 0.4049, 0.0413], ["Cl", "8f", 0.0695, 0.2723, 0.5742]], "relaxed_in": "r²SCAN+U (U = 2.5 eV on Fe)", "starting_structure": "a measured one from the Crystallography Open Database"}, "values": {"gap_slope_with_pressure_meV_per_GPa": -29.2, "gap_slope_with_log_volume_eV": 2.67, "least_direct_gap_slope_with_log_volume_eV": 2.65, "log_moment_slope_with_log_volume": 0.04, "hydrostatic_bulk_modulus_GPa": 91.4}, "ground_state": {"method": "r²SCAN+U", "program": "dft", "energy_above_hull_meV_per_atom": 0, "band_gap_eV": 3.04, "magnetic_order": "ferrimagnetic", "kind_of_order_is_decided_in_this_method": false}, "notes_on_the_results": {"notes": ["With 2% less and more volume (steps of 0.02 in ln V), and the shape and atoms relaxed, in the same magnetic order, the pressure changes by +1.91 and −1.74 GPa, which is a bulk modulus of 91.4 GPa. Each 1% of volume changes a by 0.20%, b by 0.29% and c by 0.24%, and the angles too.", "The r²SCAN+U gap changes by −55 meV when squeezed and by +52 meV when stretched, so dE/d ln V is 2.67 eV and dE/dP is −29.2 meV per GPa.", "The least direct gap changes by −54 meV when squeezed and by +52 meV when stretched, so its dE/d ln V is 2.65 eV and its dE/dP is −29.0 meV per GPa.", "The integral of the spin density's size, which is 0.98 μB per atom, changes by −0.09% when squeezed and by +0.09% when stretched, so d ln m/d ln V is 0.04. The net moment doesn't change.", "The remaining notes are on the crystal's structure and ground state.", "The magnetic order is undecided, since the lowest states are too close to rank with confidence."]}, "run_times": {"this_property": ["r²SCAN+U relaxation in a fixed cell, 7 runs (32 atoms, 105 k-points, spin-polarised): from 2.4 min (2 steps) to 5.2 min (5 steps) on 16 vCPUs (AMD EPYC), summing to 30 min.", "r²SCAN+U single point with band energies, 3 runs (32 atoms, 105 k-points, spin-polarised): from 1.7 min (bands at 38 k-points) to 2.0 min (bands at 54 k-points) on 16 vCPUs (AMD EPYC), summing to 5.6 min.", "Together these used 9.5 vCPU-hours."]}}